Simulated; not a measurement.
{"formula": "Hf2C", "space_group": "Fd-3m", "property": "dilute substitutional solute", "of": {"solute": "Cr"}, "method": {"name": "r²SCAN supercell, relaxed in a fixed cell and corrected for its strain", "program": "dft", "known_error": "In pure non-magnetic metals, plain r²SCAN missed 22 measured heats of solution by 0.13 eV on average and up to 0.5, 32 changes of volume by 0.6 Å³ and up to 3.8, with transition metals' the worst, and 18 bindings with a vacancy by 0.07 eV and up to 0.2, and all three heats at saturation were 0.3 to 0.7 eV too high; no compound was checked."}, "notes": ["One atom of Cr took the place of one of Hf or C in a supercell of 72 atoms that repeats every 11.3 Å, and the atoms were relaxed in the fixed cell. Each of two unlike sites was calculated.", "The values leave out spin–orbit coupling."], "structure": {"origin_choice": 2, "cell": {"a": 9.244}, "sites": [["Hf", "32e", 0.2445, 0.2445, 0.2445], ["C", "16c", 0, 0, 0]], "relaxed_in": "r²SCAN", "starting_structure": "a calculated one from the Alexandria database"}, "values": {"replaces": "Hf", "heat_of_solution_from_its_element_eV": 2.0, "chemical_potential_of_the_replaced_atom_for_that_heat_from_its_element_eV": 0.0, "heat_of_solution_at_saturation_eV": 2.0, "change_of_volume_Å3_per_solute_atom": -5.4, "solute_moment_μB": 2.3}, "ground_state": {"method": "r²SCAN", "program": "dft", "energy_above_hull_meV_per_atom": 8, "magnetic_order": "none"}, "notes_on_the_results": {"notes": ["Its heat of solution on Hf is 2.00 eV, counted from antiferromagnetic bcc Cr (space group Im-3m). That is for the growth of the host that favours the solute most, with a chemical potential, counted from the element at 0 K, of 0.00 eV for Hf, in equilibrium with elemental Hf. The heat would be 4.61 eV on C, in the growth that favours each. None of the compounds of Cr that were calculated would form first in that growth, so the heat at saturation is the same. The higher the heat at saturation, the less dissolves. r²SCAN puts the magnetic metal Cr too low in energy beside many of its compounds, so a heat that is counted from it may be some tenths of an eV too high, above all where the solute loses its moment.", "With the Cr on Hf, relaxing moves the nearest atoms: 3 C by 0.02 Å inwards. The Cr ends 0.21 Å off the site, and as nearest neighbours has 3 C at 2.13 Å. By the cell's stress and the host's bulk modulus, each atom of Cr would shrink the crystal by 5.4 Å³, or 33% of a mean atom's volume. The Cr has a moment of 2.31 μB. A real solute's may fluctuate or be screened, which this calculation can't show, and its size and heat depend on it. The cell has a net moment of 0.91 μB, along the solute's.", "On C the Cr would change the volume by +11.0 Å³, has next to no moment, and has 6 Hf at 2.44 Å.", "No site between the atoms was calculated. Each cell was relaxed again after the Cr had been pushed 0.3 Å off its place, so that no symmetry could hold it. That gained no more than 0.02 eV. A lower form may still have been missed. Zero-point motion and the entropy of vibrations are left out."]}, "run_times": {"this_property": ["Choice of a supercell: 2 s on 16 vCPUs (Intel Xeon).", "r²SCAN single point, 3 runs (12 atoms, 750 k-points): 2.1 to 2.7 min each on 4 vCPUs (Intel Xeon), summing to 7.1 min.", "r²SCAN single point, 3 runs (72 atoms): from 89 s to 6.5 min (both of those: 18 k-points, spin-polarised) on 16 vCPUs, summing to 11 min.", "r²SCAN single point (72 atoms, 5×5×5 k-mesh, spin-polarised): 29 min on 32 vCPUs (Intel Xeon).", "r²SCAN relaxation in a fixed cell, 9 runs (72 atoms, 18 k-points): from 70 s (6 steps) to 9.4 min (spin-polarised, 5 steps) on 16 vCPUs, summing to 50 min.", "Together these used 33 vCPU-hours.", "Its runs, timed or not, include those on the perfect crystal, but not any shared ones behind its elements' energies and its competing phases."]}}